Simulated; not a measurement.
{"formula": "CuGa2AsTe2", "space_group": "I-4m2", "property": "doping limits", "method": {"name": "r²SCAN+rVV10 supercells of the charged native defects, at one k-point, corrected for their size, and set against HSE06's band edges", "program": "VASP 6.6.1, with our DFT code for the band edges and the permittivity, and pydefect 0.10.1 for the correction", "known_error": "Where two crystals' limits differed by 0.75 eV or more, the one with the lower value had reached the higher measured carrier density in 26 of 26 p-type pairs, mostly against three oxides, and 36 of 47 n-type ones, and in wide gaps the limits can be too hopeful by 0.7 eV or more."}, "notes": ["The limits are from vacancies of Cu, Ga, As and Te; interstitial Cu, Ga, As and Te; the antisites Te on As, Te on Cu, Te on Ga, As on Cu, As on Ga, Cu on Te, Cu on As, Ga on Te, Ga on Cu, As on Te, Cu on Ga and Ga on As. Net charges are in brackets, with any spin. With its electrons paired, each is taken at its usual charges, or, if it has none, at growing charges of both signs, up to one that is too great for it, and beyond 4 only as far as its ions' full charges lead. Unpaired electrons are tried where one of those states has a level for them. A listed state needn't be the defect's stable one anywhere in the gap, and at a high charge may include carriers that the host traps beside it. The supercell has 54 atoms, and its images lie 12.4 Å apart. There, at one mean-value k-point, away from Γ, VASP relaxed 108 defect structures with PBEsol, and then, with r²SCAN+rVV10, each defect's best at each charge that it held. A relaxation stops, often at its first step in the second functional, once it is predicted to gain under 4 meV more in the first or 8 meV in the second, and that gain is counted. One that runs out of steps may have up to 50 meV left. The size correction (after Kumagai and Oba) uses a static permittivity of 12.3 to 12.5 by axis, from our DFT code's perturbation theory with r²SCAN. That functional gives this crystal a direct gap of only 0.42 eV, so the permittivity is a rough one, from a coarse k-mesh that avoids the points of high symmetry.", "A limit is the Fermi level at which the first of these native defects costs nothing, and says nothing of whether a dopant dissolves or is shallow.", "The remaining notes are on the crystal's structure and ground state.", "The ground state's two gaps alone don't show whether spin–orbit coupling has inverted the bands.", "r²SCAN+rVV10 puts Cu's and Ag's filled d levels too high, so such a compound's gap is typically 0.6 to 1.1 eV too narrow, and can close.", "With spin–orbit coupling a gap in r²SCAN+rVV10 is usually too narrow, unless the bands are inverted, so it needn't be nearer the real one than the gap without."], "caution": "Some of these results are doubtful; see the notes after them.", "values": {"host_band_gap_eV": 0.94, "p_type_limit_above_valence_band_eV": -0.38, "n_type_limit_below_conduction_band_eV": 0.38, "growth_for_these_limits": "the best for each doping"}, "structure": {"cell": {"a": 4.141, "c": 17.755}, "sites": [["Cu", "2a", 0, 0, 0], ["Ga", "4e", 0, 0, 0.3266], ["As", "2c", 0, 0.5, 0.25], ["Te", "4f", 0, 0.5, 0.582]], "relaxed_in": "r²SCAN+rVV10", "starting_structure": "a calculated one, made by putting other elements into a structure from the Materials Project or the Crystallography Open Database and relaxing it with the learned potential PET-OMat"}, "ground_state": {"method": "r²SCAN+rVV10", "program": "our DFT code", "energy_above_hull_meV_per_atom": 17, "magnetic_order": "none"}, "notes_on_the_results": {"notes": ["Aligned by the mean electrostatic potential, HSE06's valence-band top lies 0.36 eV below r²SCAN+rVV10's, and its conduction-band bottom 0.19 eV above r²SCAN+rVV10's, whose gap is 0.40 eV with the supercell's settings. These values leave out spin–orbit coupling, which narrows the ground state's gap by 0.15 eV. The chemical potentials are bounded by the crystal's competing phases, calculated in our DFT code with r²SCAN+rVV10 at 0 K. Any lower form of its own formula is ignored. These energies put the crystal 17 meV per atom above its competing phases of other formulas, which is within the functional's error, so it is taken as level with them, which narrows the chemical potentials' range or fixes them.", "p-type limit: −0.38 eV, counted from the valence-band top into the gap, and so inside the band. Only with the Fermi level there would Te on As (+) cost nothing. This is with chemical potentials, counted from the elements at 0 K, of 0.00 eV for Cu, −0.88 eV for Ga, 0.00 eV for As and −0.20 eV for Te, in equilibrium with elemental As, elemental Cu, solid GaAs from the Materials Project and solid CuGaTe₂ from the Materials Project.", "In that growth, with the Fermi level at the valence-band top, the formation energies, in the order in which the donors would pin it, are 0.38 eV for Te on As (+), 0.87 eV for Ga on Cu (2+), 0.87 eV for interstitial Cu (+), 2.68 eV for interstitial As (3+), 1.86 eV for As on Cu (2+), 3.48 eV for Te on Cu (3+), 2.41 eV for interstitial As (2+, spin 1/2), 1.65 eV for Ga on Cu (+, spin 1/2), 3.39 eV for Cu on As (2+), 1.86 eV for Te on Ga (+), 1.97 eV for As on Cu (+, spin 1/2), 2.14 eV for interstitial Ga (+), 2.60 eV for interstitial As (+), 2.61 eV for Cu on Te (+), 2.62 eV for Te on Cu (+), 3.07 eV for the As vacancy (+) and 3.16 eV for Ga on Te (+). Where a defect costs more at a greater charge, by these energies it never takes that charge with the Fermi level in the gap. Te on As (+) has 4 Ga at 2.70 Å, where As had 4 Ga at 2.48 Å.", "n-type limit: 0.38 eV, counted from the conduction-band bottom into the gap. With the Fermi level there, the Cu vacancy (−) and Cu on Ga (2−) cost nothing. This is with chemical potentials, counted from the elements at 0 K, of 0.00 eV for Cu, −0.85 eV for Ga, −0.03 eV for As and −0.21 eV for Te, in equilibrium with elemental Cu, solid GaAs from the Materials Project and solid CuGaTe₂ from the Materials Project.", "In that growth, with the Fermi level at the conduction-band bottom, the formation energies, in the order in which the acceptors would pin it, are −0.38 eV for the Cu vacancy (−), −0.77 eV for Cu on Ga (2−), −0.26 eV for As on Te (−), −0.17 eV for Cu on Ga (−, spin 1/2), −0.02 eV for the Ga vacancy (3−), 0.41 eV for the Ga vacancy (2−, spin 1/2), 2.69 eV for the As vacancy (4−, spin 1/2), 2.10 eV for the As vacancy (3−), 1.44 eV for Ga on As (2−), 2.18 eV for the Te vacancy (3−, spin 1/2), 3.23 eV for Cu on As (4−), 2.64 eV for Cu on Te (3−), 1.84 eV for Cu on As (2−), 1.94 eV for the Te vacancy (2−), 3.07 eV for Cu on As (3−, spin 1/2), 3.21 eV for Ga on Te (3−), 3.40 eV for interstitial As (3−), 2.50 eV for Ga on Te (2−, spin 1/2), 2.59 eV for the As vacancy (2−, spin 1/2), 3.00 eV for Cu on Te (2−, spin 1/2), 2.00 eV for Ga on As (−, spin 1/2), 2.08 eV for Ga on Te (−), 2.09 eV for Cu on As (−, spin 1/2), 4.93 eV for interstitial Te (2−), 2.48 eV for Cu on Te (−), 2.52 eV for interstitial As (−) and 2.99 eV for the As vacancy (−). Where a defect costs more at a greater charge, by these energies it never takes that charge with the Fermi level in the gap. Around the Cu vacancy (−), its 4 nearest Te (at first 2.53 Å away) move about 0.1 Å inwards.", "The Te vacancy (2+), the Te vacancy (+), the As vacancy (3+), the As vacancy (2+), interstitial Ga (3+), interstitial Ga (2+), Te on Cu (2+), Te on Ga (3+), Te on Ga (2+), As on Cu (4+), As on Cu (3+), As on Ga (2+), As on Ga (+), Cu on Te (3+), Cu on Te (2+), Cu on As (4+), Cu on As (+), Cu on As (3+), Ga on Te (3+), Ga on Te (2+) and interstitial Te (−) are left out, since each doesn't hold that charge here, and takes electrons from the valence band or from distant atoms. Whether a defect holds a charge was tested only in PBEsol or r²SCAN, so a state that is left out might be held with the Fermi level between r²SCAN's band edge and HSE06's. The p-type limit lies beyond r²SCAN's own band edge, so such a state could pin the Fermi level sooner. A hole or an electron in a wide orbital that is made of a band's own states is taken to move with that band's edge from r²SCAN to HSE06. The formation energies above include that change, which is 0.72 eV for Ga on Te (+), 0.72 eV for the As vacancy (−), 0.36 eV for the As vacancy (2−, spin 1/2), 0.36 eV for the Ga vacancy (2−, spin 1/2), 0.36 eV for Cu on Te (2−, spin 1/2), 0.36 eV for Cu on As (3−, spin 1/2), 0.36 eV for Cu on Ga (−, spin 1/2) and 0.36 eV for Ga on As (−, spin 1/2)."]}, "run_times": {"this_property": ["Our DFT code, r²SCAN single point, 2 runs (6 atoms): 8 s (64 k-points) and 9 s (243 k-points) on 4 vCPUs (AMD EPYC).", "Our DFT code, r²SCAN single point with band energies, 3 runs (6 atoms): from 9 s (147 k-points, bands at 4 k-points) to 16 s (144 k-points, bands at 87 k-points) on 4 vCPUs (AMD EPYC), summing to 38 s.", "Our DFT code, HSE06 single point with band energies (6 atoms, 147 k-points, bands at 4 k-points): 87 s on 16 vCPUs (AMD EPYC).", "Our DFT code, HSE06 single point (6 atoms, 147 k-points): 37 s on 16 vCPUs (AMD EPYC).", "Our DFT code, r²SCAN DFPT permittivity and Born charges with their ground state (6 atoms, 64 k-points): 4.2 min on 4 vCPUs (AMD EPYC).", "Our DFT code, r²SCAN DFPT Γ-point phonons with their ground state (6 atoms, 64 k-points): 18 min on 4 vCPUs (AMD EPYC).", "pydefect, finite-size charge corrections, 153 runs: 2 to 3 s each on 4 vCPUs, summing to 5.2 min.", "Its runs, timed or not, include those on the perfect crystal, and any on an element, but not those behind its hull of competing phases."]}}